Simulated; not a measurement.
{"film": "amorphous In–Ga–Zn oxide (In:Ga:Zn = 2:1:1)", "defect": "an added water molecule", "series": "Water molecules in amorphous In–Ga–Zn oxide (In:Ga:Zn = 2:1:1), from site to site", "method": "Plane-wave PAW DFT in our DFT code, at the one k-point (¼, ¼, ¼) and at the film's own fixed lattice. r²SCAN found the structures, with the middle of a smooth cutoff at 330 eV in the searches and then at 540 eV. HSE06, DD-PBE0 and HISS are single points at those structures, at 510 eV. DD-PBE0 has 1/ε∞ = 0.267 of exact exchange, by the film's calculated ε∞, and HISS is a double range-separated hybrid. An even number of electrons was relaxed without spin, and then tested for a lower magnetic state in r²SCAN, but not in the hybrids. \"HSE06, relaxed\" is no single point, but has each structure converged again in HSE06. At each charge DFT relaxed starting structures about the site. Where a first round of those gave a form of the wanted sort, with an even number of electrons, a learned potential proposed more. The lowest form of that sort was taken, which needn't be the lowest in the cell. Where hops were searched, it then settled, step by step, into any lower minimum that it reaches with its charge kept, either over less than 0.2 eV or, if that minimum is no hop away, by a way no higher than its lowest hop. The film wasn't annealed about it. Only the neutral molecule was searched, whole or split into two hydroxyls. For those, each H in turn was also tried on every O within 6 Å of the chosen one, so they needn't be neighbours. The first starts lay within about 3.5 Å of the chosen O, and were followed wherever they relaxed to. No dispersion correction was added, which would lower a molecule's energy in the film. Its turning and rattling are treated as harmonic vibrations, which is crude in a wide void. A formation energy counts from the free molecule at rest. The edges are from a 2×2×2 mesh through Γ. Electrons that spread over more than a quarter of the atoms are the band's, and give no value. Atoms' charges and spins, lengths and harmonic wavenumbers are r²SCAN's, the last with all but the defect's own atoms held. A free energy adds the ideal gases, those atoms' modes and an O₂'s spin states, less the chosen O's three modes for each O of the film that those atoms include or replace, and no other change in the film's vibrations or edges. To see whether the glass itself had relaxed, each of r²SCAN's forms was undone and relaxed, which can miss a gain. A form one hop away wasn't, and may include one. It's the end of a hop that was recorded, and others may end lower. In, Ga and Zn count as bonded to O, F or N within 2.65, 2.35 and 2.5 Å, and to Cl within 0.35 more. Two anions are bonded within 2.1 Å, or 2.3 with Cl. A metal's count of O leaves out an added O₂. Its bond to O is broken or made if it passes that length by 0.15 Å on both sides. Coordinates are in Å from the middle of the defect's anions, or from the O that has most of a lone hole, as are a form's distances to the chosen site and to other forms. The film's change leaves out any atom that is added or taken out, with its bonds.", "film's_making": "The film is modelled by 8 cubic, periodic and stoichiometric cells of 171 atoms, with no surface and no hydrogen of their own. A learned potential cooled each from a melt, at 10 K/ps from 1,900 to 700 K, at no pressure. r²SCAN relaxed the cells to zero pressure, though a cube keeps a shear stress of about 1 GPa, and aged them: it put a vacancy (neutral, and +2) or a proton at each O, or a hydride beside each metal atom, relaxed, undid that and relaxed again, and kept any form that was over 0.04 eV lower with no O–O or metal–metal bond. A wider search can still find lower ones. A sputtered or ALD film isn't made so, and its structure may differ.", "known_errors": "At 30 sites of ten such defects in three compositions, r²SCAN's search was repeated with up to twice the starts and other random shakes. Of their 55 forms, 51 kept their energy within 0.05 eV. The other four differed by 0.3 to 0.5 eV (20 to 35% of r²SCAN's mean gap), two each way, so a search can miss a lower form. In cells four times as large, relaxed again in r²SCAN at the lower cutoff and with no new search, 55 formation energies moved by 0.13 eV, and 39 levels by 0.12 (root mean squares; both about 9% of that gap). Those of charged added O, of two holes and of two trapped electrons moved by up to 0.5. At the same structures, 16 r²SCAN levels differed in VASP by 0.04 eV, and 47 formation energies by 0.08 (root mean squares; 3 and 6% of that gap).", "lab_check": "No energy or level of this defect in an amorphous film was compared with a measurement, so those and their trends with composition are unchecked. In crystals, the enthalpies of making Zn(OH)₂, GaOOH and In(OH)₃ from their metals' oxides and water vapour were compared with measured ones, at 298 K and with r²SCAN's harmonic modes. HSE06's were 20% off (0.14 eV for each H₂O; a root mean square), within our bar of 0.2 eV, DD-PBE0's 19%, HISS's 18% and r²SCAN's 6%. HSE06's changes between metals were off by 97% of the measured changes (0.2 eV), which misses our bar of 50%, mostly as it binds GaOOH's water too weakly. The other hybrids' were about as far off, and r²SCAN's by 25%.", "cell": {"atoms": "In36 Ga18 Zn18 O99", "side_Å": 13.07, "film's_density_g/cm³": 6.1}, "site": "cell 1, site 86, an O that was chosen beside its cell's widest void", "cell's_gap_eV": {"r²SCAN": 1.39, "HSE06": 2.46, "DD-PBE0": 3.31, "HISS": 3.38, "HSE06, relaxed": 2.52}, "charges": [{"charge": "0", "starting_structures": "180", "it_is": "two hydroxyls", "its_anions": [{"atom": "O", "its_metals_(and_how_many_O_each_has)": "In at 2.15 Å (5 O), In at 2.18 Å (6 O), In at 2.45 Å (6 O)", "Bader_charge_e": -1.29}, {"atom": "O", "its_metals_(and_how_many_O_each_has)": "Zn at 1.95 Å (4 O), In at 2.11 Å (6 O)", "Bader_charge_e": -1.24}], "hydrogen": [{"nearest_O_Å": 0.966, "next_O_Å": 2.11, "between_those_O_Å": 2.97, "nearest_O's_metals": "Zn at 1.95 Å (4 O), In at 2.11 Å (6 O)", "other_H_Å": 3.238, "Bader_charge_e": 0.58}, {"nearest_O_Å": 1.022, "next_O_Å": 1.5, "between_those_O_Å": 2.52, "nearest_O's_metals": "In at 2.15 Å (5 O), In at 2.18 Å (6 O), In at 2.45 Å (6 O)", "other_H_Å": 3.238, "Bader_charge_e": 0.63}], "from_the_chosen_site_Å": 3.17, "film's_change": {"furthest_move": "O by 0.96 Å", "move_over_0.5_Å": "2 O", "bonds_broken": "1 In–O", "bonds_made": "1 In–O"}, "atoms_within_3.5_Å_xyz": "H 0.68 -0.26 0.88; O -0.97 0.83 -0.15; O 0.97 -0.83 0.15; In 0.76 0.11 -1.73; H -1.69 1.19 -0.78; In -2.06 -0.23 1.41; In -0.11 2.57 0.77; O -0.36 -0.10 2.70; O 0.93 2.27 -1.37; O 1.91 2.29 0.98; Zn 2.43 -1.88 0.90; O 1.01 -2.15 -2.30; O -1.57 -2.31 1.90; O -3.31 -0.92 -0.16", "its_own_atoms'_wavenumbers_cm⁻¹": [3699, 2599, 1220, 1181, 1017, 579, 543, 466, 415, 346, 306, 163], "formation_energy_eV": {"r²SCAN": -1.01, "HSE06": -0.64, "DD-PBE0": -0.67, "HISS": -0.78, "HSE06, relaxed": -0.64}, "to_add_for_a_free_energy_eV": {"against": "0.01 bar of H₂O", "100 °C": 0.84}, "lowest_form_of_the_other_sort": {"it_is": "a whole molecule", "its_anions": [{"atom": "O", "its_metals_(and_how_many_O_each_has)": "Zn at 2.05 Å (4 O)", "Bader_charge_e": -1.3}], "hydrogen": [{"nearest_O_Å": 1.001, "next_O_Å": 1.6, "between_those_O_Å": 2.61, "nearest_O's_metals": "Zn at 2.05 Å (4 O)", "other_H_Å": 1.584, "Bader_charge_e": 0.63}, {"nearest_O_Å": 1.004, "next_O_Å": 1.57, "between_those_O_Å": 2.56, "nearest_O's_metals": "Zn at 2.05 Å (4 O)", "other_H_Å": 1.584, "Bader_charge_e": 0.63}], "from_the_chosen_site_Å": 2.52, "film's_change": {"furthest_move": "O by 0.22 Å"}, "atoms_within_3.5_Å_xyz": "O 0.00 0.00 0.00; H -0.88 -0.12 0.46; H -0.09 0.87 -0.49; Zn 0.48 -1.87 -0.71; O -0.21 2.37 -0.93; O -2.34 -0.30 1.11; O 1.98 -1.07 -1.51; O -0.37 -2.54 0.87; In 2.60 0.63 -0.52; O 1.98 1.73 1.11; O -2.26 0.19 -1.90; Ga -2.11 -2.20 1.24; In -1.99 1.25 2.51; In -2.25 2.26 -1.30", "its_own_atoms'_wavenumbers_cm⁻¹": [2989, 2895, 1718, 1031, 890, 807, 399, 291, 187], "formation_energy_eV": {"r²SCAN": -0.6, "HSE06": -0.31, "DD-PBE0": -0.34, "HISS": -0.42, "HSE06, relaxed": -0.31}, "to_add_for_a_free_energy_eV": {"against": "0.01 bar of H₂O", "100 °C": 0.85}}}], "two_hydroxyls_over_the_whole_molecule_eV": {"r²SCAN": -0.4, "HSE06": -0.33, "DD-PBE0": -0.33, "HISS": -0.36, "HSE06, relaxed": -0.33}, "note_on_the_runs": "A run of rough relaxations has up to four, with the time of all and the steps of the longest.", "run_times": ["rough r²SCAN relaxations of a search, in our DFT code, 49 runs (171 to 174 atoms): 70 to 2,598 s each on 4 vCPUs (AMD EPYC, Intel Xeon).", "relaxations with a learned potential, and not DFT (174 atoms): 7 s on one shared H100.", "r²SCAN relaxation and single point, in our DFT code, 2 runs (174 atoms): 168 to 610 s each on 8 vCPUs (AMD EPYC, Intel Xeon).", "single points in HSE06, DD-PBE0, HISS, with the search for lower states, in our DFT code, 2 runs (174 atoms): 45 to 59 s each on one H100.", "HSE06 relaxation and single point, in our DFT code, 2 runs (174 atoms): 24 to 34 s each on one H100.", "r²SCAN force constants by finite differences, in our DFT code, 3 runs (171 to 174 atoms): 387 to 2,205 s each on 8 vCPUs (AMD EPYC, Intel Xeon).", "the molecule H₂O in each method, with its modes, in our DFT code (3 atoms): 161 s on 8 vCPUs (AMD EPYC).", "rough r²SCAN relaxations of a search, in our DFT code (171 atoms): 64 s on 8 vCPUs (AMD EPYC).", "r²SCAN relaxation and single point, in our DFT code (171 atoms): 13 s on one H200.", "single points in HSE06, DD-PBE0, HISS, with the search for lower states, in our DFT code (171 atoms): 39 s on one H200.", "HSE06 relaxation and single point, in our DFT code (171 atoms): 28 s on one H200.", "single points in r²SCAN, HSE06, DD-PBE0, HISS, with the search for lower states, in our DFT code (171 atoms): 138 s on one H200.", "single points in HSE06, with the search for lower states, in our DFT code (171 atoms): 36 s on one H200."]}